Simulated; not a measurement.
{"formula": "KReF5", "space_group": "C2/c", "property": "relaxed structure and formation energy", "method": {"name": "r²SCAN", "program": "dft", "known_error": "On oxides and halides in our tests, it missed measured formation enthalpies by 0.07 eV per atom and volumes by 1% on average. Its competing phases and elements may have used any of our builds. Put on one zero, their energies agreed within 0.13 meV per atom in nine of ten, but about one magnetic run in fifty ended in another state."}, "notes": ["A learned potential took the relaxation's first steps, and DFT finished it. No distortion of lower symmetry was looked for, except any that an order of spins or orbitals brings, so the crystal may be unstable against one.", "The values with spin–orbit coupling rest on a further run, with no atom moved and the spins started along c. All the others leave it out.", "The hull is built from a list of measured and predicted phases of these elements, in the same method. Most of those were relaxed by a learned potential and then loosely by DFT, which in a few left the potential's cell as it was.", "In our tests the cohesive energies of 22 transition metals missed by 0.4 eV per atom on average, and a compound carries its elements' errors in proportion.", "A label such as F1 counts that element's sites, in the structure's order.", "The formation energy is relative to bcc K, hcp Re and F₂ molecules.", "Our list of phases has no other structure of this formula, so none was compared.", "With spin–orbit coupling a gap in r²SCAN is usually too narrow, so it needn't be nearer the real one than the gap without.", "The magnetic orders were compared without spin–orbit coupling, which is strong on Re, and can change which is lowest.", "r²SCAN can choose the wrong magnetic order, or give one to a crystal that really has none."], "caution": "Some of these results are doubtful; see the notes after them.", "structure": {"cell": {"a": 9.791, "b": 7.388, "c": 7.9, "beta": 113.18}, "sites": [["K", "4e", 0, 0.4733, 0.25], ["Re", "4a", 0, 0, 0], ["F", "4e", 0, 0.0493, 0.25], ["F", "8f", 0.0137, 0.2609, 0.9777], ["F", "8f", 0.2138, 0.0199, 0.6074]], "relaxed_in": "r²SCAN", "before_relaxation": {"source": "a calculated one from the Alexandria database", "space_group": "C2/c", "cell": {"a": 9.809, "b": 7.497, "c": 7.957, "beta": 112.06}, "sites": [["K", "4e", 0, 0.4699, 0.25], ["Re", "4a", 0, 0, 0], ["F", "4e", 0, 0.0657, 0.25], ["F", "8f", 0.0194, 0.2587, 0.9724], ["F", "8f", 0.2138, 0.0271, 0.6049]]}}, "values": {"formation_energy_eV_per_atom": -2.552, "energy_above_hull_meV_per_atom": 45, "cohesive_energy_eV_per_atom": 4.38, "band_gap_eV": 1.81, "gap_is_direct": true, "least_direct_gap_eV": 1.81, "density_g_per_cm3": 4.05, "volume_Å3_per_atom": 18.76, "magnetic_order": "antiferromagnetic", "kind_of_order_is_decided_in_this_method": true, "net_moment_μB_per_formula_unit": 0.0, "formation_energy_with_spin_orbit_eV_per_atom": -2.544, "band_gap_with_spin_orbit_eV": 1.44, "dimensions_of_bonding": 3, "is_polar": false, "nearest_neighbours_Å": {"Re–F": 1.93, "K–F": 2.58}, "neighbours": {"K": "7 F (6 at 2.58 to 2.71 and 1 at 3.13 Å) [distorted KF₇ pentagonal bipyramid]", "Re": "6 F (2 at 1.93, 2 at 1.95 and 2 at 2.01 Å) [ReF₆ octahedron, angles 86 to 94°]", "F1": "2 Re at 2.01 Å (159° apart) and 1 K at 3.13 Å", "F2": "1 Re at 1.95 Å and 2 K at 2.63 and 2.71 Å", "F3": "1 Re at 1.93 Å and 1 K at 2.58 Å"}, "shortest_distances_of_other_pairs_Å": {"Re–Re": 3.95, "K–K": 3.97}, "lowest_mixture_of_other_formulas": [{"formula": "KReF6", "space_group": "R-3m", "share_of_atoms": 0.762, "formation_energy_eV_per_atom": -2.629, "structure_is_by_analogy": true}, {"formula": "K2ReF6", "space_group": "P-3m1", "share_of_atoms": 0.214, "formation_energy_eV_per_atom": -2.774, "structure_is_from": "the Materials Project"}, {"formula": "Re", "share_of_atoms": 0.024}], "energy_above_that_mixture_meV_per_atom": 45}, "notes_on_the_results": {"notes": ["Through its 6 F, Re shares corners with 2 Re (Re–F–Re 159°). That count leaves out K.", "The band gap is direct, at the zone-boundary point k = (1, 0, 0). The valence bands are as high at the zone-boundary point k = (1, 0, −0.5), to within 0.01 eV. Here k is in the reciprocal axes of the conventional cell.", "Without a U, the gap in r²SCAN of a compound with moments on an open d shell can be several times too narrow."]}, "run_times": {"relaxation_and_ground_state": ["The learned potential PET-MAD, first guess at the structure, which DFT may not use (14 atoms): 18 s on 4 vCPUs (AMD EPYC).", "r²SCAN single point, 6 runs (14 atoms): from 13 s (45 k-points, light settings) to 27 s (42 k-points, spin-polarised, light settings) on 4 vCPUs (Intel Xeon), summing to 2.0 min.", "r²SCAN single point, 9 runs (spin-polarised): from 6 s (14 atoms, 45 k-points, light settings) to 20 s (14 atoms, 144 k-points) on 16 vCPUs (Intel Xeon), summing to 2.1 min.", "r²SCAN relaxation, 2 runs (14 atoms, 45 k-points, spin-polarised): 11 s (6 steps) and 19 s (7 steps) on 16 vCPUs (Intel Xeon).", "r²SCAN single point with band energies, 3 runs (14 atoms, spin-polarised): from 10 s (30 k-points, bands at 15 k-points) to 48 s (144 k-points, bands at 94 k-points) on 16 vCPUs (Intel Xeon), summing to 84 s.", "r²SCAN+SOC single point with band energies, 2 runs (14 atoms, 30 k-points): 31 s (bands at 15 k-points) and 64 s (with a search for the band edges over many further k-points) on 16 vCPUs (Intel Xeon).", "Together these used 98 vCPU-minutes."]}}